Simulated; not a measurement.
{"formula": "HfPdPtIn", "space_group": "F-43m", "property": "orbital make-up of the electronic states", "method": {"name": "r²SCAN, with Löwdin's projections of the states", "program": "our DFT code", "known_error": "In our tests on 61 crystals, our DFT code and VASP agreed within 0.05 eV on a centre and 1 point on a share nine times in ten, but another choice of orbitals often changes a share by 10 to 60% of itself, and typically moves a centre by 0.1 eV, or by 0.3 for an early metal's d and 0.7 for a metal's p."}, "notes": ["Our DFT code projects the states on free atoms' orbitals, made orthogonal by Löwdin's method, and our own script averages over energy, so counts and shares are approximate.", "A shell's centre is the mean energy of the middle 80% of its filled states, over all its element's atoms, and its marks are the means around their 10% and 90% points. Its count includes its share of the bonds, so a formally empty shell has one too.", "Energies are from the Fermi level, and states are counted down to −12 eV, or −17 for Hf 5d, In 5s and In 5p. A shell may have gaps between its marks, so its centre is a mean and needn't be a level. Weight in a distant band can pull a mark far out, and the centre too.", "Densities of states are of both spins, and are converged to about 5%, except beside narrow peaks and in dips. Those at the Fermi level are averaged over about 0.1 eV, so beside a steep edge they take in its tail.", "The rest of the states lies in shells that aren't named, such as most elements' outer s, or in no orbital, as between the atoms. Most metals' empty p shells aren't projected on, so their neighbours' counts and shares take in part of that weight.", "These states are calculated without spin–orbit coupling, which would split Hf 5d, In 5p and Pt 5d."], "values": {"filled_shells": {"Hf 5d": {"electrons_per_atom": 2.8, "centre_eV": -3.27, "lower_mark_eV": -6.3, "upper_mark_eV": -0.4}, "Pd 4d": {"electrons_per_atom": 9.3, "centre_eV": -3.59, "lower_mark_eV": -5.1, "upper_mark_eV": -2.0}, "Pt 5d": {"electrons_per_atom": 8.9, "centre_eV": -3.93, "lower_mark_eV": -5.3, "upper_mark_eV": -2.2}, "In 5s": {"electrons_per_atom": 1.1, "centre_eV": -6.81, "lower_mark_eV": -8.8, "upper_mark_eV": -2.0}, "In 5p": {"electrons_per_atom": 2.4, "centre_eV": -3.67, "lower_mark_eV": -6.5, "upper_mark_eV": -0.6}}, "states_at_the_fermi_level_per_eV_per_atom": 0.49, "mean_states_per_eV_per_atom_in_ranges_from_the_fermi_level": {"−1.5 to 0 eV": 0.52, "−0.3 to 0 eV": 0.46, "0 to 0.3 eV": 0.53, "0 to 1.5 eV": 0.36}, "shares_at_the_fermi_level_percent": {"Hf 5d": 40, "In 5p": 19, "Pd 4d": 16, "Pt 5d": 15, "In 5s": 2, "the rest": 9}, "states_at_the_fermi_level_per_eV_per_atom_of_its_element": {"Hf 5d": 0.79, "Pd 4d": 0.31, "Pt 5d": 0.3, "In 5s": 0.032, "In 5p": 0.37}}, "structure": {"cell": {"a": 6.559}, "sites": [["Hf", "4a", 0, 0, 0], ["Pd", "4c", 0.25, 0.25, 0.25], ["Pt", "4d", 0.75, 0.75, 0.75], ["In", "4b", 0.5, 0.5, 0.5]], "relaxed_in": "r²SCAN", "starting_structure": "a calculated one from the Alexandria database"}, "ground_state": {"method": "r²SCAN", "program": "our DFT code", "energy_above_hull_meV_per_atom": 52, "magnetic_order": "none"}, "notes_on_the_results": {"notes": ["Within 1.5 eV of the Fermi level the density of states, per eV and atom and averaged over about 0.1 eV, is highest (0.75) at −1.25 eV. It stays above half of that from −1.43 to +0.53 eV. Within 1.5 eV of the Fermi level it is lowest (0.22) at +1.00 eV."]}, "run_times": {"this_property": ["Our DFT code, r²SCAN single point with density of states (4 atoms, 9×9×9 k-mesh, 17×17×17 k-mesh for the density of states): 11 s on 4 vCPUs (AMD EPYC)."]}}